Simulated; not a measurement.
{"formula": "TaSe2", "space_group": "R-3m", "property": "Bader charges", "method": {"name": "r²SCAN+rVV10, with Bader's analysis of the density", "program": "our DFT code", "known_error": "In our tests on over 100 crystals, our DFT code's and VASP's mean charges of an element differed by 0.01 e in the median, and by about 0.3 e at most, in perchlorates, where our DFT code's match a calculation with all the electrons."}, "notes": ["A Bader charge is not an oxidation state: in a salt it's usually smaller, and in an alloy it also counts how the atoms share the space.", "Our own script averages the atoms' charges, and gives any maximum of the density on a bond between two like atoms of a non-metal or metalloid to those atoms.", "Electrons between the atoms, as in an electride, count as an atom's unless the density has a maximum there.", "The values leave out spin–orbit coupling."], "structure": {"cell": {"a": 3.481, "c": 19.314}, "sites": [["Ta", "3a", 0, 0, 0], ["Se", "6c", 0, 0, 0.2486]], "relaxed_in": "r²SCAN+rVV10", "starting_structure": "a calculated one from the Materials Project"}, "values": {"mean_charges_e": {"Ta": 1.72, "Se": -0.86}, "mean_basin_volumes_Å3": {"Ta": 13.4, "Se": 27.1}}, "ground_state": {"method": "r²SCAN+rVV10", "program": "our DFT code", "energy_above_hull_meV_per_atom": 38, "magnetic_order": "none"}, "notes_on_the_results": {"notes": ["The remaining notes are on the crystal's structure and ground state.", "The crystal lies 38 meV per atom above another structure of this formula, a measured one (COD 2310532) in space group P6_3/mmc."]}, "run_times": {"this_property": ["Our DFT code, r²SCAN+rVV10 single point with Bader charges (3 atoms, 3,200 k-points): 16 s on 4 vCPUs (AMD EPYC)."]}}